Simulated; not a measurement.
{"formula": "GaF3", "space_group": "R-3c", "property": "the band gap in LAK, TASK, mTASK or HLE17, semilocal stand-ins for a hybrid", "method": {"name": "a meta-GGA made for gaps, starting from the crystal as relaxed in r²SCAN", "program": "VASP 6.6.1", "settings": {"functional": "HLE17"}, "run_in": "HLE17", "in_general": "Each meta-GGA is self-consistent on the ground state's structure and magnetic order, without spin–orbit coupling. In our tests against measured gaps, mean errors for s–p semiconductors and wide-gap insulators were: TASK +0.1 and −0.5 eV, mTASK +0.4 and +0.5, LAK −0.2 and −2.4, HLE17 −0.3 and −1.7, and r²SCAN −0.6 and −2.5. All were low for oxides with empty d shells, and TASK averaged −0.7 in oxides and fluorides. VASP gives the levels, and our own scripts find the band edges. Any check in GPAW calls Libxc through a wrapper of our own for LAK and HLE17, and makes some of its PAW files afresh.", "caveats": ["HLE17's authors scaled its exchange and correlation empirically, partly to match semiconductors' measured band gaps, and this crystal may have been among those used."]}, "structure": {"cell": {"a": 4.937, "c": 13.103}, "sites": [["Ga", "6b", 0, 0, 0], ["F", "18e", 0.3807, 0, 0.25]], "relaxed_in": "r²SCAN", "starting_structure": "a measured one from the Crystallography Open Database"}, "values": {"band_gap_in_HLE17_in_eV": 6.42, "excess_of_the_least_direct_gap_over_the_band_gap_in_HLE17_in_eV": 0}, "notes_on_the_results": {"notes": ["Band gap in HLE17, by VASP, on the structure that r²SCAN gave: 6.42 eV, direct, at Γ.", "Band gap in r²SCAN itself, by our DFT code in the ground state: 6.22 eV, indirect, from a point near k = (0.11, 0.11, 0) to Γ. Here k is in the reciprocal axes of the conventional cell."]}, "run_times": {"this_calculation": ["VASP, HLE17 ground state and band-edge search (8 atoms, 100 k-points): 1.8 min on 16 vCPUs (AMD EPYC)."]}}